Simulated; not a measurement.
{"material": "amorphous Lu₂O₃ on InP", "family": "amorphous insulators on silicon, germanium and other cubic channels", "design": {"channel": "InP", "host": "Lu", "guest": null, "share": 0.5, "nitrogen": 0}, "what": "one periodic stack of amorphous Lu₂O₃ and InP(001), with two interfaces", "formula": "In48Lu56O96P40", "method": "A stack is periodic, with two abrupt interfaces on InP(001), and has no native oxide, interlayer, hydrogen or fixed charge. Both of the channel's faces end in In. The insulator has just enough extra anions to take the electrons of the faces' cut bonds. The insulator was melted and quenched between the faces by the learned potential PET-MAD, with every mass set to 25 u, under restraints that keep the channel whole, its back bonds free of anions, the anions apart and the film unpolarised. Then r²SCAN relaxed it for up to about eight steps at one k-point, with the channel's inner planes held, and lined up the two sides by the potentials at their atoms. The insulator's edges are medians over 6 cells of the glass alone, which PET-MAD quenched and r²SCAN relaxed. They are from PBE0 with 1/ε∞ of exact exchange, in one snapshot of PET-MAD's zero-point and 300 K vibrations. The channel's edges are HSE06's at r²SCAN's lattice, with the valence edge raised as spin–orbit coupling raises r²SCAN's. The code is our DFT code, but for the channel's lattice and spin–orbit shift and the glass's ε∞, which are VASP's.", "check_against_measurements": {"summary": "This method failed its check, against internal photoemission from one group on 12 channels and photoemission from seven groups on silicon. Between channels, a change in the insulator's conduction edge over the channel's valence edge was 0.68 eV off (root mean square), where 0.5 was allowed and predicting no change gives 0.70. A change of insulator was 0.69 eV off for electrons, against 0.64, and 0.87 for holes, against 0.92. Without silica, both were about twice as far off as predicting no change. Against internal photoemission, the conduction edges of insulators other than silica lay 0.5 eV too low on silicon, on average, and 0.5 eV too high on germanium. Barriers for holes were 0.7 eV too high on average, and Al₂O₃'s and HfO₂'s on silicon 0.9 to 2.3 eV too high. Nine of the alloy channels weren't compared, SiGe among them. The channel's gap, which the barrier for electrons subtracts, is unchecked, as are the density, the permittivity and the bonds.", "properties": {}}, "caveats": ["The potential feels no long-range field, and it sets where the ions near the interface end up, and so the interface's dipole. Melting eight pairs again in r²SCAN moved their mean barriers by up to 0.7 eV, and the standard errors leave that out.", "A stack has a gap if r²SCAN gives it over 0.3 eV at its one k-point. The others are averaged in, and the mean is unsound if they are the majority.", "By our own rule, a cell is partly crystallised if its cations' strongest Bragg peak is over half a perfect crystal's. Glassy ones have 0.15 to 0.4 of it, and some lie between.", "The hybrid's gaps of these glasses can miss those of real films by about 2 eV either way. Silica's is 9.9 eV against a measured 8.9 (Afanas'ev and Stesmans, 2000)."], "this_stack": {"electron_barrier_ev": 2.489, "hole_barrier_ev": 1.676, "r2scan_gap_at_one_k_point_ev": 1.88}, "mean_of_all_stacks": {"electron_barrier_ev": 2.25, "hole_barrier_ev": 1.915, "percent_with_a_gap": 100.0}, "partly_crystallised": false, "strongest_bragg_peak_of_the_cations": 0.328, "mean_atom_of_the_channel_faces": {"bonds_to_insulator_anions": 2.25, "bonds_to_insulator_cations": 0.0, "bonds_along_the_face": 0.0, "share_with_under_four_bonds": 0.062}, "largest_force_left_ev_angstrom": 0.055, "quench_ps": 13.8, "structure_from_learned_potential": {"lattice_angstrom": [[11.81, 0.0, 0.0], [0.0, 11.81, 0.0], [0.0, 0.0, 31.806]], "sites_fractional": [["In", 0.0139, 0.0251, 0.4559], ["In", 0.1953, 0.2547, 0.4827], ["In", 0.0205, 0.537, 0.4625], ["In", 0.2347, 0.7568, 0.4629], ["In", 0.5411, 0.0246, 0.4574], ["In", 0.7566, 0.2766, 0.4618], ["In", 0.5247, 0.5362, 0.47], ["In", 0.7805, 0.7621, 0.4655], ["P", 0.129, 0.3827, 0.4227], ["P", 0.3778, 0.1371, 0.4223], ["P", 0.1294, 0.8845, 0.413], ["P", 0.377, 0.6324, 0.4227], ["P", 0.6184, 0.3912, 0.4189], ["P", 0.8786, 0.1461, 0.4141], ["P", 0.6404, 0.8714, 0.4184], ["P", 0.8811, 0.6311, 0.4149], ["In", 0.0102, 0.2613, 0.3696], ["In", 0.2641, 0.0115, 0.3717], ["In", 0.0055, 0.7572, 0.369], ["In", 0.2591, 0.5039, 0.3729], ["In", 0.4996, 0.2518, 0.3719], ["In", 0.7566, 0.0063, 0.3705], ["In", 0.5016, 0.7528, 0.3722], ["In", 0.7512, 0.5023, 0.3707], ["P", 0.125, 0.125, 0.3249], ["P", 0.375, 0.375, 0.3249], ["P", 0.125, 0.625, 0.3249], ["P", 0.375, 0.875, 0.3249], ["P", 0.625, 0.125, 0.3249], ["P", 0.875, 0.375, 0.3249], ["P", 0.625, 0.625, 0.3249], ["P", 0.875, 0.875, 0.3249], ["In", 0.0, 0.0, 0.2785], ["In", 0.25, 0.25, 0.2785], ["In", 0.0, 0.5, 0.2785], ["In", 0.25, 0.75, 0.2785], ["In", 0.5, 0.0, 0.2785], ["In", 0.75, 0.25, 0.2785], ["In", 0.5, 0.5, 0.2785], ["In", 0.75, 0.75, 0.2785], ["P", 0.125, 0.375, 0.2321], ["P", 0.375, 0.125, 0.2321], ["P", 0.125, 0.875, 0.2321], ["P", 0.375, 0.625, 0.2321], ["P", 0.625, 0.375, 0.2321], ["P", 0.875, 0.125, 0.2321], ["P", 0.625, 0.875, 0.2321], ["P", 0.875, 0.625, 0.2321], ["In", 0.0, 0.25, 0.1857], ["In", 0.25, 0.0, 0.1857], ["In", 0.0, 0.75, 0.1857], ["In", 0.25, 0.5, 0.1857], ["In", 0.5, 0.25, 0.1857], ["In", 0.75, 0.0, 0.1857], ["In", 0.5, 0.75, 0.1857], ["In", 0.75, 0.5, 0.1857], ["P", 0.125, 0.125, 0.1392], ["P", 0.375, 0.375, 0.1392], ["P", 0.125, 0.625, 0.1392], ["P", 0.375, 0.875, 0.1392], ["P", 0.625, 0.125, 0.1392], ["P", 0.875, 0.375, 0.1392], ["P", 0.625, 0.625, 0.1392], ["P", 0.875, 0.875, 0.1392], ["In", 0.002, 0.999, 0.0925], ["In", 0.2502, 0.2464, 0.0923], ["In", 0.0037, 0.4938, 0.0933], ["In", 0.2507, 0.7524, 0.0924], ["In", 0.4954, 0.0049, 0.0927], ["In", 0.7441, 0.2541, 0.092], ["In", 0.4997, 0.5037, 0.0906], ["In", 0.7504, 0.748, 0.0941], ["P", 0.1157, 0.3592, 0.0447], ["P", 0.3749, 0.1284, 0.0446], ["P", 0.134, 0.8844, 0.0441], ["P", 0.3736, 0.6302, 0.0432], ["P", 0.6236, 0.3783, 0.0396], ["P", 0.8732, 0.128, 0.0458], ["P", 0.6147, 0.8661, 0.0483], ["P", 0.883, 0.6274, 0.0486], ["In", 0.9866, 0.2497, 0.9918], ["In", 0.2603, 0.0058, 0.9908], ["In", 0.0335, 0.732, 0.0038], ["In", 0.2414, 0.4947, 0.0039], ["In", 0.4687, 0.2752, 0.9955], ["In", 0.7524, 0.9851, 0.0101], ["In", 0.4829, 0.767, 0.994], ["In", 0.7754, 0.4932, 0.0012], ["O", 0.4092, 0.9352, 0.6961], ["O", 0.9515, 0.8324, 0.6727], ["Lu", 0.5484, 0.1198, 0.8865], ["O", 0.3167, 0.8491, 0.5071], ["O", 0.094, 0.6612, 0.7717], ["O", 0.689, 0.9476, 0.623], ["O", 0.7645, 0.9335, 0.9501], ["O", 0.6505, 0.6283, 0.5002], ["Lu", 0.7918, 0.2236, 0.701], ["O", 0.4313, 0.9805, 0.8693], ["O", 0.9724, 0.3013, 0.6809], ["O", 0.6816, 0.4035, 0.8021], ["O", 0.264, 0.5977, 0.5836], ["O", 0.9454, 0.1429, 0.5129], ["O", 0.2266, 0.1385, 0.9479], ["Lu", 0.3242, 0.7758, 0.5706], ["O", 0.6232, 0.5643, 0.7294], ["Lu", 0.8446, 0.884, 0.8306], ["O", 0.1368, 0.877, 0.5692], ["O", 0.7612, 0.3572, 0.5214], ["Lu", 0.1065, 0.8078, 0.6372], ["O", 0.1223, 0.6556, 0.6748], ["O", 0.319, 0.236, 0.5276], ["O", 0.4024, 0.2175, 0.8583], ["O", 0.2955, 0.8055, 0.6368], ["O", 0.2788, 0.1994, 0.6601], ["Lu", 0.2352, 0.5452, 0.775], ["Lu", 0.3094, 0.2689, 0.7306], ["Lu", 0.776, 0.3609, 0.9082], ["Lu", 0.3067, 0.0741, 0.8321], ["O", 0.8984, 0.4803, 0.8695], ["Lu", 0.3283, 0.8682, 0.9066], ["O", 0.9069, 0.9002, 0.4842], ["O", 0.0763, 0.6372, 0.8836], ["O", 0.3935, 0.9009, 0.9684], ["O", 0.7246, 0.6545, 0.6017], ["Lu", 0.4575, 0.2698, 0.6405], ["O", 0.8076, 0.6486, 0.6885], ["O", 0.3182, 0.8896, 0.7858], ["Lu", 0.3238, 0.0057, 0.636], ["O", 0.7075, 0.0029, 0.8581], ["Lu", 0.5694, 0.0414, 0.5776], ["Lu", 0.7717, 0.238, 0.8103], ["O", 0.3847, 0.413, 0.7809], ["O", 0.8209, 0.6, 0.789], ["O", 0.6267, 0.4458, 0.8846], ["Lu", 0.8186, 0.0716, 0.9077], ["O", 0.6681, 0.1351, 0.4809], ["Lu", 0.9821, 0.5416, 0.9296], ["O", 0.116, 0.3424, 0.5357], ["O", 0.3828, 0.4497, 0.879], ["Lu", 0.6379, 0.0242, 0.7894], ["O", 0.4806, 0.6892, 0.5705], ["O", 0.3498, 0.3929, 0.9699], ["O", 0.5452, 0.6394, 0.8404], ["Lu", 0.437, 0.7527, 0.8], ["Lu", 0.8321, 0.0632, 0.6198], ["O", 0.4792, 0.0732, 0.5157], ["Lu", 0.0408, 0.3528, 0.7418], ["Lu", 0.6982, 0.3054, 0.5937], ["O", 0.9585, 0.5044, 0.7207], ["Lu", 0.4622, 0.4939, 0.7265], ["Lu", 0.045, 0.3316, 0.8581], ["Lu", 0.4989, 0.3584, 0.8319], ["O", 0.8671, 0.8029, 0.764], ["O", 0.1355, 0.1977, 0.7315], ["O", 0.8762, 0.2504, 0.8631], ["Lu", 0.5026, 0.5821, 0.9016], ["Lu", 0.932, 0.4547, 0.6541], ["O", 0.0995, 0.4358, 0.6184], ["O", 0.1164, 0.5936, 0.9753], ["O", 0.1337, 0.4158, 0.9061], ["O", 0.8928, 0.3841, 0.9653], ["O", 0.653, 0.1134, 0.7293], ["Lu", 0.0633, 0.0498, 0.5584], ["O", 0.9113, 0.9501, 0.5723], ["Lu", 0.7139, 0.5667, 0.8415], ["Lu", 0.7787, 0.4716, 0.7455], ["O", 0.7554, 0.1409, 0.5667], ["O", 0.7807, 0.7327, 0.8672], ["Lu", 0.9131, 0.9533, 0.7305], ["Lu", 0.7954, 0.0276, 0.5175], ["Lu", 0.7034, 0.7452, 0.7399], ["Lu", 0.7946, 0.5409, 0.5457], ["Lu", 0.9809, 0.6857, 0.7187], ["O", 0.4093, 0.9422, 0.5796], ["O", 0.6559, 0.919, 0.5326], ["O", 0.6977, 0.2017, 0.9178], ["Lu", 0.046, 0.8155, 0.899], ["O", 0.7589, 0.4103, 0.6802], ["O", 0.1083, 0.6648, 0.4991], ["O", 0.2183, 0.4362, 0.7174], ["O", 0.7139, 0.1902, 0.6437], ["O", 0.9496, 0.9639, 0.8821], ["O", 0.8505, 0.4159, 0.5939], ["O", 0.2283, 0.094, 0.5836], ["Lu", 0.9872, 0.7941, 0.5401], ["O", 0.3809, 0.6583, 0.7451], ["O", 0.154, 0.0779, 0.4947], ["O", 0.9697, 0.1477, 0.9403], ["O", 0.2763, 0.6625, 0.8256], ["O", 0.3371, 0.3838, 0.6114], ["O", 0.8258, 0.718, 0.5274], ["O", 0.8201, 0.0377, 0.7853], ["O", 0.4639, 0.2065, 0.9375], ["Lu", 0.2544, 0.9897, 0.7336], ["Lu", 0.9807, 0.6075, 0.8233], ["O", 0.0135, 0.1837, 0.6], ["Lu", 0.3144, 0.0241, 0.5284], ["O", 0.4905, 0.0891, 0.639], ["O", 0.7864, 0.5621, 0.9412], ["O", 0.7426, 0.8962, 0.704], ["Lu", 0.9393, 0.3016, 0.5475], ["O", 0.9421, 0.7372, 0.9468], ["O", 0.581, 0.4355, 0.6151], ["Lu", 0.7575, 0.7481, 0.9317], ["Lu", 0.0817, 0.1535, 0.6697], ["Lu", 0.781, 0.7955, 0.6484], ["O", 0.4702, 0.4417, 0.5206], ["O", 0.1599, 0.9832, 0.6685], ["O", 0.0115, 0.6787, 0.59], ["Lu", 0.417, 0.7496, 0.6834], ["O", 0.5957, 0.749, 0.6744], ["O", 0.537, 0.2322, 0.5753], ["O", 0.4184, 0.5692, 0.6637], ["O", 0.8659, 0.3047, 0.7593], ["O", 0.9535, 0.4899, 0.5205], ["O", 0.6001, 0.1857, 0.8228], ["O", 0.351, 0.6877, 0.911], ["O", 0.1642, 0.1896, 0.8614], ["O", 0.3345, 0.1225, 0.7686], ["Lu", 0.1035, 0.0668, 0.9062], ["Lu", 0.4893, 0.2592, 0.5147], ["O", 0.4638, 0.3283, 0.7017], ["O", 0.9986, 0.7879, 0.8346], ["O", 0.0912, 0.9245, 0.7545], ["Lu", 0.1552, 0.819, 0.803], ["Lu", 0.6384, 0.7512, 0.5529], ["Lu", 0.438, 0.5148, 0.5823], ["Lu", 0.5917, 0.9935, 0.6837], ["Lu", 0.2424, 0.5672, 0.8834], ["Lu", 0.3075, 0.2845, 0.9128], ["O", 0.9086, 0.086, 0.6822], ["O", 0.5882, 0.8469, 0.7776], ["O", 0.1925, 0.9285, 0.8603], ["O", 0.1641, 0.9065, 0.94], ["Lu", 0.6517, 0.5635, 0.6582], ["O", 0.5835, 0.7003, 0.9467], ["Lu", 0.2094, 0.2761, 0.5893], ["Lu", 0.1023, 0.5422, 0.5626], ["Lu", 0.2339, 0.5216, 0.6541], ["O", 0.0931, 0.4395, 0.8057]]}, "structure_after_r2scan": {"lattice_angstrom": [[11.81, 0.0, 0.0], [0.0, 11.81, 0.0], [0.0, 0.0, 31.806]], "sites_fractional": [["In", 0.0073, 0.022, 0.459], ["In", 0.1939, 0.2486, 0.4856], ["In", 0.0156, 0.532, 0.4643], ["In", 0.228, 0.7521, 0.4643], ["In", 0.5399, 0.0213, 0.4602], ["In", 0.7507, 0.2694, 0.4581], ["In", 0.5203, 0.5276, 0.4698], ["In", 0.778, 0.7594, 0.4669], ["P", 0.1278, 0.378, 0.4247], ["P", 0.3766, 0.1344, 0.4237], ["P", 0.125, 0.8836, 0.4146], ["P", 0.3727, 0.6296, 0.4234], ["P", 0.614, 0.3885, 0.4166], ["P", 0.8765, 0.1405, 0.4135], ["P", 0.6372, 0.8687, 0.4197], ["P", 0.8788, 0.629, 0.4157], ["In", 0.0088, 0.2598, 0.3705], ["In", 0.2621, 0.0091, 0.3731], ["In", 0.0037, 0.755, 0.37], ["In", 0.2558, 0.5002, 0.3739], ["In", 0.4953, 0.248, 0.3724], ["In", 0.753, 0.0022, 0.371], ["In", 0.4988, 0.7504, 0.3731], ["In", 0.7504, 0.5012, 0.371], ["P", 0.125, 0.125, 0.3249], ["P", 0.375, 0.375, 0.3249], ["P", 0.125, 0.625, 0.3249], ["P", 0.375, 0.875, 0.3249], ["P", 0.625, 0.125, 0.3249], ["P", 0.875, 0.375, 0.3249], ["P", 0.625, 0.625, 0.3249], ["P", 0.875, 0.875, 0.3249], ["In", 0.0, 0.0, 0.2785], ["In", 0.25, 0.25, 0.2785], ["In", 0.0, 0.5, 0.2785], ["In", 0.25, 0.75, 0.2785], ["In", 0.5, 0.0, 0.2785], ["In", 0.75, 0.25, 0.2785], ["In", 0.5, 0.5, 0.2785], ["In", 0.75, 0.75, 0.2785], ["P", 0.125, 0.375, 0.2321], ["P", 0.375, 0.125, 0.2321], ["P", 0.125, 0.875, 0.2321], ["P", 0.375, 0.625, 0.2321], ["P", 0.625, 0.375, 0.2321], ["P", 0.875, 0.125, 0.2321], ["P", 0.625, 0.875, 0.2321], ["P", 0.875, 0.625, 0.2321], ["In", 0.0, 0.25, 0.1857], ["In", 0.25, 0.0, 0.1857], ["In", 0.0, 0.75, 0.1857], ["In", 0.25, 0.5, 0.1857], ["In", 0.5, 0.25, 0.1857], ["In", 0.75, 0.0, 0.1857], ["In", 0.5, 0.75, 0.1857], ["In", 0.75, 0.5, 0.1857], ["P", 0.125, 0.125, 0.1392], ["P", 0.375, 0.375, 0.1392], ["P", 0.125, 0.625, 0.1392], ["P", 0.375, 0.875, 0.1392], ["P", 0.625, 0.125, 0.1392], ["P", 0.875, 0.375, 0.1392], ["P", 0.625, 0.625, 0.1392], ["P", 0.875, 0.875, 0.1392], ["In", 0.9996, 0.9996, 0.0923], ["In", 0.2489, 0.2478, 0.0922], ["In", 0.0044, 0.4927, 0.0931], ["In", 0.2505, 0.7511, 0.0927], ["In", 0.4958, 0.004, 0.0929], ["In", 0.749, 0.2487, 0.0906], ["In", 0.5013, 0.5002, 0.0904], ["In", 0.7505, 0.7475, 0.0938], ["P", 0.114, 0.3574, 0.0447], ["P", 0.3692, 0.1226, 0.0457], ["P", 0.1276, 0.8772, 0.0455], ["P", 0.3722, 0.6265, 0.0445], ["P", 0.6187, 0.3682, 0.0398], ["P", 0.8813, 0.1277, 0.0427], ["P", 0.6138, 0.8661, 0.0483], ["P", 0.8789, 0.6215, 0.0489], ["In", 0.01, 0.236, 0.9849], ["In", 0.2462, 0.0026, 0.9934], ["In", 0.03, 0.7234, 0.004], ["In", 0.2406, 0.4921, 0.0045], ["In", 0.4594, 0.2666, 0.9953], ["In", 0.7516, 0.9867, 0.0096], ["In", 0.4785, 0.7652, 0.9958], ["In", 0.7762, 0.4779, 0.0031], ["O", 0.4037, 0.926, 0.7], ["O", 0.9394, 0.8214, 0.6741], ["Lu", 0.5262, 0.1055, 0.8905], ["O", 0.3128, 0.8397, 0.5087], ["O", 0.0823, 0.6432, 0.7735], ["O", 0.6842, 0.9407, 0.6241], ["O", 0.7572, 0.9203, 0.9516], ["O", 0.6445, 0.6202, 0.4999], ["Lu", 0.7956, 0.2128, 0.7043], ["O", 0.4124, 0.9664, 0.8736], ["O", 0.9642, 0.2902, 0.6819], ["O", 0.6558, 0.3923, 0.8007], ["O", 0.2559, 0.5883, 0.5843], ["O", 0.9446, 0.1285, 0.513], ["O", 0.1713, 0.1467, 0.9602], ["Lu", 0.3164, 0.7643, 0.5722], ["O", 0.6126, 0.5532, 0.7292], ["Lu", 0.8302, 0.857, 0.832], ["O", 0.1314, 0.8664, 0.5714], ["O", 0.7673, 0.3559, 0.514], ["Lu", 0.098, 0.7979, 0.6396], ["O", 0.1145, 0.646, 0.6764], ["O", 0.3186, 0.2313, 0.5303], ["O", 0.3829, 0.2033, 0.8612], ["O", 0.2896, 0.7946, 0.6391], ["O", 0.2661, 0.1911, 0.6627], ["Lu", 0.2254, 0.5304, 0.7774], ["Lu", 0.2976, 0.2573, 0.7335], ["Lu", 0.765, 0.3367, 0.9116], ["Lu", 0.2899, 0.0579, 0.8347], ["O", 0.8909, 0.4582, 0.8729], ["Lu", 0.3136, 0.8513, 0.9102], ["O", 0.8966, 0.8975, 0.4866], ["O", 0.063, 0.6202, 0.885], ["O", 0.3792, 0.8935, 0.9706], ["O", 0.7129, 0.6473, 0.6024], ["Lu", 0.4373, 0.2596, 0.6419], ["O", 0.7958, 0.6342, 0.6892], ["O", 0.3086, 0.875, 0.7901], ["Lu", 0.3164, 0.9912, 0.6386], ["O", 0.6858, 0.9791, 0.8607], ["Lu", 0.5566, 0.0264, 0.5818], ["Lu", 0.7426, 0.2321, 0.8071], ["O", 0.3696, 0.3965, 0.7824], ["O", 0.8086, 0.5773, 0.7925], ["O", 0.6153, 0.4245, 0.8875], ["Lu", 0.7989, 0.0563, 0.9058], ["O", 0.6613, 0.1365, 0.4856], ["Lu", 0.9694, 0.5269, 0.9322], ["O", 0.1032, 0.3273, 0.5369], ["O", 0.367, 0.4318, 0.8813], ["Lu", 0.6282, 0.0033, 0.7958], ["O", 0.4729, 0.6761, 0.5693], ["O", 0.3479, 0.3903, 0.9692], ["O", 0.528, 0.6185, 0.8456], ["Lu", 0.4262, 0.7353, 0.8043], ["Lu", 0.8339, 0.0515, 0.6229], ["O", 0.4753, 0.0638, 0.5184], ["Lu", 0.0312, 0.3457, 0.7436], ["Lu", 0.6933, 0.2979, 0.6102], ["O", 0.945, 0.493, 0.7203], ["Lu", 0.4532, 0.4806, 0.7284], ["Lu", 0.0228, 0.3145, 0.8608], ["Lu", 0.4811, 0.3425, 0.8338], ["O", 0.8559, 0.7806, 0.7637], ["O", 0.1237, 0.1917, 0.7349], ["O", 0.8453, 0.235, 0.8613], ["Lu", 0.4898, 0.5605, 0.9072], ["Lu", 0.9244, 0.4443, 0.6541], ["O", 0.0892, 0.4276, 0.62], ["O", 0.1129, 0.5858, 0.9749], ["O", 0.1209, 0.3958, 0.9086], ["O", 0.892, 0.3712, 0.9668], ["O", 0.6603, 0.1171, 0.74], ["Lu", 0.0614, 0.0394, 0.5605], ["O", 0.9058, 0.9418, 0.5743], ["Lu", 0.6976, 0.5474, 0.8441], ["Lu", 0.7665, 0.4632, 0.7446], ["O", 0.7804, 0.1582, 0.5725], ["O", 0.7662, 0.7102, 0.8698], ["Lu", 0.9032, 0.9375, 0.7341], ["Lu", 0.7905, 0.0257, 0.5224], ["Lu", 0.6887, 0.7351, 0.7402], ["Lu", 0.7848, 0.5278, 0.5434], ["Lu", 0.9698, 0.673, 0.7197], ["O", 0.4034, 0.929, 0.582], ["O", 0.6514, 0.9147, 0.5354], ["O", 0.6765, 0.1819, 0.9243], ["Lu", 0.0358, 0.7997, 0.8999], ["O", 0.7471, 0.3884, 0.6765], ["O", 0.1013, 0.6621, 0.5002], ["O", 0.2059, 0.426, 0.7194], ["O", 0.6977, 0.157, 0.6526], ["O", 0.9345, 0.9455, 0.8844], ["O", 0.8372, 0.4061, 0.5939], ["O", 0.2268, 0.0835, 0.5854], ["Lu", 0.9807, 0.7844, 0.5418], ["O", 0.3723, 0.6445, 0.7488], ["O", 0.1536, 0.0708, 0.4964], ["O", 0.946, 0.1511, 0.9326], ["O", 0.2643, 0.6475, 0.8286], ["O", 0.3231, 0.3763, 0.6124], ["O", 0.8181, 0.7091, 0.5284], ["O", 0.8106, 0.0048, 0.7897], ["O", 0.4281, 0.1806, 0.9414], ["Lu", 0.2494, 0.972, 0.7365], ["Lu", 0.969, 0.5864, 0.825], ["O", 0.0144, 0.169, 0.604], ["Lu", 0.31, 0.0143, 0.53], ["O", 0.4769, 0.0798, 0.6418], ["O", 0.776, 0.549, 0.9438], ["O", 0.7276, 0.8897, 0.7064], ["Lu", 0.9204, 0.2859, 0.5483], ["O", 0.9326, 0.7239, 0.9486], ["O", 0.5652, 0.4272, 0.6168], ["Lu", 0.747, 0.7332, 0.934], ["Lu", 0.0782, 0.1412, 0.6729], ["Lu", 0.7685, 0.7861, 0.6495], ["O", 0.4702, 0.4319, 0.5208], ["O", 0.1537, 0.97, 0.6717], ["O", 0.0049, 0.6705, 0.5921], ["Lu", 0.4101, 0.7414, 0.6866], ["O", 0.5866, 0.7349, 0.6753], ["O", 0.5432, 0.2191, 0.5804], ["O", 0.408, 0.5595, 0.6671], ["O", 0.8553, 0.2996, 0.7611], ["O", 0.9497, 0.4889, 0.5222], ["O", 0.5813, 0.1703, 0.8279], ["O", 0.3379, 0.6701, 0.9154], ["O", 0.1515, 0.1724, 0.8659], ["O", 0.3194, 0.1089, 0.7714], ["Lu", 0.0818, 0.0518, 0.908], ["Lu", 0.4954, 0.2492, 0.5196], ["O", 0.4516, 0.315, 0.703], ["O", 0.9859, 0.7695, 0.836], ["O", 0.0824, 0.9066, 0.7561], ["Lu", 0.1433, 0.8014, 0.8047], ["Lu", 0.6313, 0.7419, 0.5526], ["Lu", 0.427, 0.5033, 0.5813], ["Lu", 0.5979, 0.0117, 0.6866], ["Lu", 0.229, 0.5531, 0.8861], ["Lu", 0.2854, 0.2768, 0.9136], ["O", 0.9049, 0.0722, 0.6861], ["O", 0.5808, 0.8259, 0.7834], ["O", 0.1764, 0.9098, 0.8632], ["O", 0.1523, 0.9019, 0.9431], ["Lu", 0.636, 0.5582, 0.6575], ["O", 0.572, 0.6878, 0.949], ["Lu", 0.1964, 0.2656, 0.5905], ["Lu", 0.0928, 0.533, 0.5648], ["Lu", 0.2255, 0.5112, 0.6565], ["O", 0.0799, 0.4228, 0.8086]]}, "definitions": "The barrier for holes is the channel's valence edge less the insulator's, and that for electrons is the insulator's conduction edge less the channel's. By our own rule, the glass's valence edge passes over one filled level for every 20 anions, which in oxides usually puts it 0.2 to 0.7 eV under the highest, and with nitrogen can put it further. Its conduction edge passes over up to as many empty levels that are spread over fewer than ten atoms.", "run_times": ["r²SCAN and HSE06 on the channel's crystal in our DFT code (8 atoms): 28 s on 16 vCPUs (AMD EPYC).", "melt, quench and vibrations of the glass with PET-MAD, 6 runs (100 atoms): 776 to 1,995 s each on 4 vCPUs (AMD EPYC, Intel Xeon).", "r²SCAN relaxation of the glass in our DFT code, 6 runs (100 atoms): 135 to 831 s each on 16 vCPUs (AMD EPYC).", "levels of the glass in our DFT code, once with HSE06 and twice with dielectric-dependent PBE0, 6 runs (100 atoms): 531 to 915 s each on 16 vCPUs (AMD EPYC, Intel Xeon).", "melt and quench of the insulator on the channel with PET-MAD, 10 runs (240 atoms): 660 to 1,593 s each on 16 vCPUs (AMD EPYC, Intel Xeon).", "r²SCAN relaxation of the stack in our DFT code, 10 runs (240 atoms): 294 to 681 s each on 16 vCPUs (AMD EPYC, Intel Xeon)."]}